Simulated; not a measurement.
{"material": "amorphous Sr₀.₆Si₀.₄O₁.₄ on Si", "family": "amorphous insulators on silicon, germanium and other cubic channels", "design": {"channel": "Si", "host": "Sr", "guest": "Si", "share": 0.4, "nitrogen": 0}, "what": "one cell of amorphous Sr₀.₆Si₀.₄O₁.₄", "formula": "Sr27O63Si18", "method": "Quenched from the melt with the learned potential PET-MAD, which also gave the vibrations, and relaxed with its cell in r²SCAN (our DFT code). The gap with vibrations is from one snapshot, so its difference from the gap at rest is noisy. A gap is at Γ. It passes over one filled level for every 20 anions, and up to as many empty ones that are spread over fewer than ten atoms. The optical permittivity is from r²SCAN in VASP.", "check_against_measurements": {"summary": "This method failed its check, against internal photoemission from one group on 12 channels and photoemission from seven groups on silicon. Between channels, a change in the insulator's conduction edge over the channel's valence edge was 0.68 eV off (root mean square), where 0.5 was allowed and predicting no change gives 0.70. A change of insulator was 0.69 eV off for electrons, against 0.64, and 0.87 for holes, against 0.92. Without silica, both were about twice as far off as predicting no change. Against internal photoemission, the conduction edges of insulators other than silica lay 0.5 eV too low on silicon, on average, and 0.5 eV too high on germanium. Barriers for holes were 0.7 eV too high on average, and Al₂O₃'s and HfO₂'s on silicon 0.9 to 2.3 eV too high. Nine of the alloy channels weren't compared, SiGe among them. The channel's gap, which the barrier for electrons subtracts, is unchecked, as are the density, the permittivity and the bonds.", "properties": {}}, "caveats": ["By our own rule, a cell is partly crystallised if its cations' strongest Bragg peak is over half a perfect crystal's. Glassy ones have 0.15 to 0.4 of it, and some lie between.", "The hybrid's gaps of these glasses can miss those of real films by about 2 eV either way. Silica's is 9.9 eV against a measured 8.9 (Afanas'ev and Stesmans, 2000)."], "quench_ps": 13.8, "partly_crystallised": false, "density_g_cm3": 3.741, "optical_permittivity_zz": 2.708, "gap_ev": {"r2scan": 3.67, "hse06": 4.646, "dielectric_dependent_pbe0": 6.484, "dielectric_dependent_pbe0_with_vibrations": 6.351}, "cations": {"Si": {"anions_around": 4.0, "median_bond_angstrom": 1.632}, "Sr": {"anions_around": 6.333, "median_bond_angstrom": 2.539}}, "largest_force_left_ev_angstrom": 0.034, "structure_from_learned_potential": {"lattice_angstrom": [[12.018, 0.0, 0.0], [0.0, 12.018, 0.0], [0.0, 0.0, 12.018]], "sites_fractional": [["O", 0.2588, 0.5838, 0.7736], ["O", 0.3366, 0.5019, 0.3061], ["Si", 0.6777, 0.7848, 0.8029], ["O", 0.2973, 0.0161, 0.8229], ["O", 0.6534, 0.47, 0.0654], ["Sr", 0.6358, 0.671, 0.0978], ["O", 0.0039, 0.2822, 0.9434], ["Sr", 0.3533, 0.3194, 0.8174], ["O", 0.466, 0.3295, 0.3592], ["Sr", 0.5281, 0.9768, 0.9534], ["O", 0.7654, 0.1421, 0.4794], ["Sr", 0.9135, 0.7084, 0.8829], ["O", 0.3135, 0.4258, 0.6409], ["Sr", 0.8476, 0.5899, 0.3397], ["O", 0.8131, 0.1087, 0.2619], ["Sr", 0.1021, 0.0949, 0.4882], ["O", 0.0357, 0.3715, 0.6544], ["Sr", 0.2541, 0.5271, 0.1171], ["Sr", 0.8596, 0.218, 0.0957], ["O", 0.1821, 0.1697, 0.9302], ["O", 0.4739, 0.0819, 0.4717], ["O", 0.6448, 0.0763, 0.8195], ["Sr", 0.0622, 0.4634, 0.8526], ["Si", 0.2134, 0.7021, 0.8284], ["Sr", 0.496, 0.9059, 0.2491], ["Si", 0.2894, 0.0848, 0.9417], ["O", 0.7657, 0.8604, 0.8772], ["O", 0.5379, 0.4117, 0.8019], ["Sr", 0.0253, 0.1343, 0.799], ["O", 0.2685, 0.0413, 0.3986], ["Sr", 0.531, 0.265, 0.0643], ["Sr", 0.744, 0.4388, 0.8877], ["Sr", 0.5187, 0.7811, 0.5843], ["Si", 0.3053, 0.0732, 0.6985], ["Si", 0.7075, 0.4257, 0.1808], ["O", 0.0763, 0.9286, 0.5986], ["O", 0.3172, 0.7593, 0.8971], ["O", 0.0607, 0.9362, 0.8304], ["O", 0.8556, 0.6487, 0.1433], ["Si", 0.7544, 0.1449, 0.8525], ["O", 0.7092, 0.9509, 0.0671], ["O", 0.6458, 0.8943, 0.4555], ["Sr", 0.5163, 0.5171, 0.4252], ["Si", 0.3724, 0.9948, 0.4714], ["O", 0.2622, 0.7369, 0.1089], ["O", 0.2672, 0.0042, 0.0446], ["O", 0.9448, 0.7965, 0.7033], ["Si", 0.3694, 0.7342, 0.0301], ["Si", 0.6909, 0.7832, 0.3958], ["O", 0.2495, 0.2987, 0.3482], ["Si", 0.8095, 0.9403, 0.98], ["O", 0.4235, 0.6103, 0.0175], ["O", 0.9376, 0.5009, 0.4996], ["Si", 0.0166, 0.4984, 0.6108], ["O", 0.9542, 0.2263, 0.4031], ["O", 0.8252, 0.1784, 0.7415], ["O", 0.1397, 0.5609, 0.5837], ["O", 0.1128, 0.6758, 0.9107], ["Sr", 0.1263, 0.8636, 0.0167], ["Sr", 0.2958, 0.1391, 0.2071], ["O", 0.6846, 0.2951, 0.1928], ["Sr", 0.8375, 0.9031, 0.2315], ["O", 0.3426, 0.6464, 0.58], ["O", 0.4075, 0.1603, 0.6972], ["Sr", 0.0659, 0.3619, 0.299], ["O", 0.9545, 0.5632, 0.7127], ["Sr", 0.4795, 0.6117, 0.8216], ["Si", 0.0584, 0.8654, 0.717], ["O", 0.8281, 0.7774, 0.406], ["O", 0.6742, 0.5052, 0.2832], ["O", 0.3624, 0.3352, 0.1604], ["O", 0.3957, 0.8668, 0.4338], ["O", 0.85, 0.4297, 0.1699], ["Sr", 0.217, 0.7906, 0.5203], ["O", 0.9193, 0.8865, 0.037], ["Si", 0.2678, 0.5496, 0.6353], ["Si", 0.9227, 0.5367, 0.1079], ["O", 0.555, 0.3317, 0.5863], ["Si", 0.1243, 0.2738, 0.0055], ["O", 0.3997, 0.1601, 0.9516], ["Si", 0.3551, 0.3693, 0.2911], ["O", 0.1732, 0.78, 0.7239], ["O", 0.0424, 0.522, 0.1688], ["O", 0.3313, 0.9728, 0.6054], ["O", 0.4944, 0.0928, 0.1869], ["Sr", 0.853, 0.3042, 0.5818], ["O", 0.2022, 0.3796, 0.9712], ["O", 0.4701, 0.8162, 0.0664], ["Sr", 0.3619, 0.2687, 0.5241], ["O", 0.6452, 0.6717, 0.4566], ["O", 0.5476, 0.8108, 0.8194], ["O", 0.1075, 0.2427, 0.1349], ["O", 0.934, 0.0085, 0.4094], ["Sr", 0.602, 0.1329, 0.6299], ["O", 0.7053, 0.7993, 0.6726], ["O", 0.7045, 0.656, 0.8444], ["Si", 0.8647, 0.1229, 0.3858], ["O", 0.6618, 0.7869, 0.2628], ["O", 0.562, 0.5539, 0.6353], ["Si", 0.5912, 0.4267, 0.6753], ["O", 0.728, 0.4241, 0.6849], ["O", 0.7274, 0.2445, 0.94], ["O", 0.9148, 0.5208, 0.9746], ["Sr", 0.8418, 0.9113, 0.5636], ["O", 0.8442, 0.0634, 0.9268], ["Sr", 0.7748, 0.6157, 0.6249], ["Sr", 0.6052, 0.1744, 0.3321], ["O", 0.1942, 0.1413, 0.6649]]}, "structure_after_r2scan": {"lattice_angstrom": [[11.82, -0.042, 0.179], [-0.042, 12.351, -0.129], [0.179, -0.129, 11.8]], "sites_fractional": [["O", 0.2669, 0.5923, 0.7695], ["O", 0.3157, 0.4969, 0.3094], ["Si", 0.6755, 0.7822, 0.8069], ["O", 0.2928, 0.0177, 0.8217], ["O", 0.6467, 0.469, 0.0628], ["Sr", 0.6303, 0.6667, 0.1026], ["O", 0.0015, 0.2854, 0.9326], ["Sr", 0.3591, 0.3162, 0.8201], ["O", 0.4624, 0.3439, 0.3637], ["Sr", 0.5182, 0.9735, 0.9567], ["O", 0.7592, 0.1517, 0.4789], ["Sr", 0.9096, 0.7049, 0.8922], ["O", 0.3208, 0.4334, 0.638], ["Sr", 0.8522, 0.5951, 0.3303], ["O", 0.8107, 0.1096, 0.2603], ["Sr", 0.0989, 0.0903, 0.4865], ["O", 0.0475, 0.3765, 0.6335], ["Sr", 0.2504, 0.5272, 0.1173], ["Sr", 0.8623, 0.2243, 0.101], ["O", 0.1781, 0.1706, 0.9346], ["O", 0.473, 0.0814, 0.4626], ["O", 0.6413, 0.0704, 0.8208], ["Sr", 0.0722, 0.4625, 0.8361], ["Si", 0.2173, 0.7063, 0.8278], ["Sr", 0.5207, 0.9224, 0.2485], ["Si", 0.285, 0.0872, 0.9426], ["O", 0.761, 0.8579, 0.8841], ["O", 0.5421, 0.4072, 0.808], ["Sr", 0.0232, 0.119, 0.8057], ["O", 0.2664, 0.0358, 0.392], ["Sr", 0.5347, 0.2631, 0.0615], ["Sr", 0.7515, 0.4276, 0.8884], ["Sr", 0.5156, 0.801, 0.5923], ["Si", 0.3017, 0.0732, 0.6965], ["Si", 0.7027, 0.4317, 0.1791], ["O", 0.0773, 0.9222, 0.5985], ["O", 0.3176, 0.7624, 0.9031], ["O", 0.063, 0.9298, 0.8346], ["O", 0.8559, 0.6469, 0.1277], ["Si", 0.7527, 0.1374, 0.8542], ["O", 0.6991, 0.9503, 0.0775], ["O", 0.655, 0.8979, 0.4611], ["Sr", 0.5029, 0.5312, 0.4316], ["Si", 0.3712, 0.9941, 0.4643], ["O", 0.2536, 0.7359, 0.1168], ["O", 0.2638, 0.0072, 0.0455], ["O", 0.9508, 0.7871, 0.7084], ["Si", 0.3661, 0.7366, 0.0378], ["Si", 0.6933, 0.7834, 0.4029], ["O", 0.2479, 0.2921, 0.3523], ["Si", 0.8029, 0.9396, 0.9874], ["O", 0.423, 0.6168, 0.0223], ["O", 0.9505, 0.5002, 0.4793], ["Si", 0.0228, 0.4995, 0.5956], ["O", 0.9569, 0.2213, 0.4008], ["O", 0.8289, 0.1666, 0.7408], ["O", 0.1481, 0.5658, 0.5771], ["O", 0.1111, 0.6789, 0.9082], ["Sr", 0.1256, 0.8635, 0.0222], ["Sr", 0.2967, 0.1416, 0.206], ["O", 0.6838, 0.3045, 0.1958], ["Sr", 0.8374, 0.9092, 0.2401], ["O", 0.3537, 0.6466, 0.5688], ["O", 0.4039, 0.1598, 0.6956], ["Sr", 0.0666, 0.3704, 0.3136], ["O", 0.9532, 0.5569, 0.7012], ["Sr", 0.4852, 0.6042, 0.8231], ["Si", 0.0635, 0.859, 0.7188], ["O", 0.8325, 0.7723, 0.4129], ["O", 0.67, 0.515, 0.2817], ["O", 0.362, 0.3357, 0.1605], ["O", 0.3997, 0.8697, 0.4268], ["O", 0.8463, 0.4348, 0.1613], ["Sr", 0.2203, 0.784, 0.5086], ["O", 0.9143, 0.8895, 0.0431], ["Si", 0.2763, 0.5543, 0.6293], ["Si", 0.925, 0.5352, 0.1], ["O", 0.5593, 0.3153, 0.5939], ["Si", 0.1187, 0.2798, 0.0015], ["O", 0.3976, 0.1598, 0.9522], ["Si", 0.349, 0.3702, 0.2936], ["O", 0.1833, 0.7814, 0.7207], ["O", 0.0395, 0.5254, 0.1713], ["O", 0.332, 0.9745, 0.6022], ["O", 0.4968, 0.1034, 0.1846], ["Sr", 0.8603, 0.299, 0.5848], ["O", 0.2028, 0.3796, 0.965], ["O", 0.4659, 0.8186, 0.0767], ["Sr", 0.3597, 0.2697, 0.5269], ["O", 0.6353, 0.6812, 0.4657], ["O", 0.5426, 0.808, 0.8204], ["O", 0.0932, 0.2567, 0.1337], ["O", 0.9252, 0.0106, 0.4117], ["Sr", 0.6025, 0.1243, 0.6267], ["O", 0.7086, 0.794, 0.6747], ["O", 0.7001, 0.6573, 0.8476], ["Si", 0.8614, 0.1244, 0.3858], ["O", 0.6688, 0.7841, 0.2675], ["O", 0.5662, 0.5358, 0.6335], ["Si", 0.5959, 0.4148, 0.6764], ["O", 0.7346, 0.4179, 0.6852], ["O", 0.7267, 0.2387, 0.9408], ["O", 0.9248, 0.5155, 0.9647], ["Sr", 0.8511, 0.9029, 0.572], ["O", 0.8388, 0.0582, 0.931], ["Sr", 0.7707, 0.6106, 0.6239], ["Sr", 0.6029, 0.1917, 0.3363], ["O", 0.1884, 0.1369, 0.6646]]}, "run_times": ["r²SCAN and HSE06 on the channel's crystal in our DFT code (8 atoms): 26 s on 16 vCPUs (Intel Xeon).", "melt, quench and vibrations of the glass with PET-MAD, 6 runs (108 atoms): 1,565 to 3,192 s each on 4 vCPUs (AMD EPYC).", "r²SCAN relaxation of the glass in our DFT code, 6 runs (108 atoms): 127 to 496 s each on 16 vCPUs (AMD EPYC, Intel Xeon).", "levels of the glass in our DFT code, once with HSE06 and twice with dielectric-dependent PBE0, 6 runs (108 atoms): 203 to 370 s each on 16 vCPUs (AMD EPYC, Intel Xeon).", "melt and quench of the insulator on the channel with PET-MAD, 10 runs (224 atoms): 616 to 2,102 s each on 16 vCPUs (AMD EPYC, Intel Xeon).", "r²SCAN relaxation of the stack in our DFT code, 10 runs (224 atoms): 123 to 232 s each on 16 vCPUs (AMD EPYC, Intel Xeon)."]}